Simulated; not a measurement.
{"formula": "TaMo4S10", "space_group": "P1", "property": "Bader charges", "method": {"name": "r²SCAN+rVV10, with Bader's analysis of the density", "program": "our DFT code", "known_error": "In our tests on over 100 crystals, our DFT code's and VASP's mean charges of an element differed by 0.01 e in the median, and by about 0.3 e at most, in perchlorates, where our DFT code's match a calculation with all the electrons."}, "notes": ["Sites are numbered by element in the order of the structure's list, and are given only where an element's atoms differ by 0.05 e or more.", "A Bader charge is not an oxidation state: in a salt it's usually smaller, and in an alloy it also counts how the atoms share the space.", "Our own script averages the atoms' charges, and gives any maximum of the density on a bond between two like atoms of a non-metal or metalloid to those atoms.", "Electrons between the atoms, as in an electride, count as an atom's unless the density has a maximum there.", "The values leave out spin–orbit coupling."], "structure": {"cell": {"a": 5.572, "b": 6.331, "c": 8.512, "alpha": 73.29, "beta": 70.9, "gamma": 81.59}, "sites": [["Ta", "1a", 0, 0, 0], ["Mo", "1a", 0.205, 0.9998, 0.5972], ["Mo", "1a", 0.4001, 0, 0.2022], ["Mo", "1a", 0.602, 0.9999, 0.7978], ["Mo", "1a", 0.8022, 0.9999, 0.4028], ["S", "1a", 0.0513, 0.2552, 0.1527], ["S", "1a", 0.0853, 0.7444, 0.2548], ["S", "1a", 0.2549, 0.2552, 0.7453], ["S", "1a", 0.2887, 0.7444, 0.8472], ["S", "1a", 0.454, 0.2531, 0.3489], ["S", "1a", 0.4879, 0.7464, 0.4499], ["S", "1a", 0.6456, 0.255, 0.949], ["S", "1a", 0.6792, 0.7444, 0.051], ["S", "1a", 0.8534, 0.253, 0.5501], ["S", "1a", 0.887, 0.7463, 0.6513]], "relaxed_in": "r²SCAN+rVV10", "starting_structure": "a calculated one from the Materials Project"}, "values": {"mean_charges_e": {"Ta": 1.87, "Mo": 1.31, "S": -0.71}, "charges_of_unlike_sites_e": {"S1": -0.75, "S2": -0.75, "S3": -0.75, "S4": -0.74, "S5": -0.66, "S6": -0.66, "S7": -0.75, "S8": -0.75, "S9": -0.66, "S10": -0.66}, "mean_basin_volumes_Å3": {"Ta": 12.0, "Mo": 12.6, "S": 20.9}}, "ground_state": {"method": "r²SCAN+rVV10", "program": "our DFT code", "energy_above_hull_meV_per_atom": 1, "magnetic_order": "none"}, "notes_on_the_results": {"notes": ["The remaining notes are on the crystal's structure and ground state.", "The ground state's Fermi level lies about 0.9 eV below a gap of about 0.7 eV, with 1 hole between them for every 15 atoms."]}, "run_times": {"this_property": ["Our DFT code, r²SCAN+rVV10 single point with Bader charges (15 atoms, 384 k-points): 47 s on 16 vCPUs (AMD EPYC)."]}}